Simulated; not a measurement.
{"reaction": "GaMe2Et → GaMe2 + Et", "what": "Loss of Et from ethyldimethylgallium as a radical, in the gas", "ligands": {"Me": "methyl", "Et": "ethyl"}, "about": "Each species is calculated as one uncharged molecule in vacuum, in its lowest form found, whatever its form in a real solid, liquid or vapour. Molecules are chosen to fill series, and some have never been made.", "series": ["Loss of Et from MMe2Et as a radical, in the gas", "Loss of X from GaMe2X as a radical, in the gas", "Loss of Et from GaEtZ2 as a radical, in the gas"], "method": {"program": "The DFT code, in Gaussian basis sets, with all electrons and scalar relativity (X2C).", "structures": "Shapes, conformers and spins were searched with the learned potential OrbMol-v2. The lowest few of each spin were then relaxed in PBE0-D3(BJ), which also gave the harmonic vibrations. That used x2c-TZVPPall on C and H, and the energies' basis on other atoms.", "energies": "Single points on those structures, each with a search for lower electronic states, in x2c-TZVPPall (quadruple zeta from K on) with added diffuse functions, and with no counterpoise correction. Open shells are unrestricted, and so is a singlet where that lowers it. Each species has the spin that is lowest in ωB97M-V, which is the main method. ωB97M(2) is a double hybrid.", "CCSD(T)": "On restricted Hartree–Fock orbitals, in x2c-TZVPPall, plus MP2's change on going to x2c-QZVPPall with added diffuse functions. Hf to Hg instead have cc-pwCVTZ-PP and cc-pwCVQZ-PP, with core potentials. The valence is correlated, with any shells just under it, and the rest is frozen. It isn't extrapolated to a complete basis.", "thermal_terms": "An ideal gas at 1 bar, of rigid rotors with PBE0-D3(BJ)'s unscaled harmonic vibrations. The entropy of modes under about 100 cm⁻¹ is damped by Grimme's formula. Only one conformer counts, so entropies and free energies of floppy molecules are rough. All the methods share these terms, and the spin–orbit shift.", "charges_and_bond_orders": "Intrinsic charges and spin populations come from the DFT code's own form of intrinsic atomic orbitals, and bond orders are Wiberg–Mayer indices in similar orbitals.", "spin_orbit_coupling": "Only degenerate radicals' first-order lowering is counted, from their PBE0 orbitals, or for a free atom from the DFT code's built-in PBE atom."}, "check_against_measurements": "This reaction counts as unchecked, as the check had too few cases like it. On 36 measured main-group bond enthalpies (nearly all to H, halogens or alkyls, and none of them to Ga or In), ωB97M-V is off by a mean of 10 kJ/mol (3.1%), and passes the marks that were set beforehand.", "check_of_the_search": "Of 139 random reactions that were searched again, with 2.5 times the effort and other random starts, 0 of 263 species and 2 of 32 saddles came out over 4 kJ/mol lower. The largest fall in a barrier was 41 kJ/mol (13%). The reaction enthalpies moved by a mean of 0.1 kJ/mol (0.04%). That leaves out 1 whose repeat hadn't ended.", "products_less_reactants": {"enthalpy_at_298_K_kJ_per_mol": {"ωB97M-V": 294.9, "PBE0-D3(BJ)": 283.2, "r²SCAN-D4": 268.6, "ωB97M(2)": 301.0, "CCSD(T)": 300.9}, "agreement": "The 5 values agree on its sign. They span 32 kJ/mol, or 11% of ωB97M-V's.", "its_parts_kJ_per_mol": {"ωB97M-V electronic energy": 308.2, "spin–orbit shift": 0.0, "PBE0-D3(BJ) zero-point energy": -16.5, "heating to 298 K": 3.2}, "PBE0-D3(BJ)_entropy_at_298_K_J_per_mol_K": 176, "ωB97M-V_Gibbs_energy_at_1_bar_kJ_per_mol": {"298 K": 242, "500 K": 205, "700 K": 169}, "D3(BJ)_dispersion's_part_of_PBE0's_value_kJ_per_mol": 7.7}, "the_broken_bond_in_PBE0-D3(BJ)": {"ligand": "Et", "distances_Å": {"Ga–C": 1.971}, "bond_order": 0.86, "relaxed_force_constant_N_per_m": 220, "ligand's_intrinsic_charge_e": -0.3, "ligand's_Bader_charge_e": -0.42, "electronic_energy_to_part_the_unrelaxed_fragments_kJ_per_mol": 334, "their_relaxation_afterwards_kJ_per_mol": {"the rest": -1, "the ligand": -37}}, "ceilings_on_the_rate": {"method": "A rough ceiling, as no path was searched: the equilibrium constant, times the rate at which the two products would rejoin if every collision of hard spheres 5 Å across did so, and at most kT/h. A barrier to rejoining, a change of spin or the need to line up makes the real rate lower, perhaps by powers of ten. It's the forward rate alone, in the high-pressure limit, so a small molecule at a reactor's pressure can be far slower, and a surface far faster. The rates aren't checked against measurements, and an error of 10 kJ/mol changes one 8-fold at 300 °C. The methods share their entropies, whose error can be tenfold too, and isn't in the spread.", "200 °C": {"log10_of_the_rate_per_s": {"ωB97M-V": -13.3, "PBE0-D3(BJ)": -12.0, "r²SCAN-D4": -10.4, "ωB97M(2)": -14.0, "CCSD(T)": -14.0}, "spread_across_methods_in_powers_of_ten": 3.6, "in_ωB97M-V": {"set_by": "the products' parting", "ΔH_kJ_per_mol": 294, "log10_of_the_prefactor_of_exp(−ΔH/RT)_per_s": 19.2}}, "300 °C": {"log10_of_the_rate_per_s": {"ωB97M-V": -7.6, "PBE0-D3(BJ)": -6.6, "r²SCAN-D4": -5.2, "ωB97M(2)": -8.2, "CCSD(T)": -8.2}, "spread_across_methods_in_powers_of_ten": 3.0, "in_ωB97M-V": {"set_by": "the products' parting", "ΔH_kJ_per_mol": 294, "log10_of_the_prefactor_of_exp(−ΔH/RT)_per_s": 19.1}}, "400 °C": {"log10_of_the_rate_per_s": {"ωB97M-V": -3.6, "PBE0-D3(BJ)": -2.7, "r²SCAN-D4": -1.6, "ωB97M(2)": -4.1, "CCSD(T)": -4.1}, "spread_across_methods_in_powers_of_ten": 2.5, "in_ωB97M-V": {"set_by": "the products' parting", "ΔH_kJ_per_mol": 293, "log10_of_the_prefactor_of_exp(−ΔH/RT)_per_s": 19.1}}}, "species": [{"species": "GaMe2Et", "name": "ethyldimethylgallium", "formula": "C4H11Ga", "spin": "singlet", "starts_relaxed": {"by the learned potential": 24, "by DFT, until clearly higher": 2}, "in_PBE0-D3(BJ)": {"bonds_to_the_centre": [{"ligand": "Me", "count": 2, "distances_Å": {"Ga–C": 1.966}, "bond_order": 0.87, "relaxed_force_constant_N_per_m": 224, "ligand's_intrinsic_charge_e": -0.32}, {"ligand": "Et", "count": 1, "distances_Å": {"Ga–C": 1.971}, "bond_order": 0.86, "relaxed_force_constant_N_per_m": 220, "ligand's_intrinsic_charge_e": -0.3}], "angles_degrees": {"C–Ga–C": [119, 120, 121]}, "centre's_charge_e": {"intrinsic": 0.93, "Bader": 1.31}, "dipole_moment_D": 0.1, "highest_filled_level_eV": -7.0, "orbital_gap_eV": 6.46, "zero_point_energy_kJ_per_mol": 355.4, "entropy_at_298_K_J_per_mol_K": 402, "strongest_harmonic_infrared_bands_[cm⁻¹,km/mol]": [[565, 48], [576, 41], [708, 41], [776, 66], [3029, 70]], "atoms_Å": "Ga 0.000 0.000 0.000; C 1.900 -0.222 -0.453; H 2.381 0.714 -0.739; H 2.008 -0.931 -1.279; H 2.443 -0.645 0.396; C -1.029 -1.574 0.570; H -0.543 -2.063 1.418; H -2.054 -1.329 0.853; H -1.064 -2.309 -0.239; C 0.009 2.892 -0.663; C -0.863 1.768 -0.117; H 0.352 2.679 -1.678; H 0.904 3.038 -0.054; H -0.520 3.849 -0.695; H -1.227 2.014 0.887; H -1.771 1.651 -0.721"}}, {"species": "GaMe2", "name": "dimethylgallium", "formula": "C2H6Ga", "spin": "doublet", "⟨S²⟩_in_ωB97M-V": 0.752, "starts_relaxed": {"by the learned potential": 16, "by DFT, until clearly higher": 1}, "in_PBE0-D3(BJ)": {"bonds_to_the_centre": [{"ligand": "Me", "count": 2, "distances_Å": {"Ga–C": 1.987}, "bond_order": 0.91, "relaxed_force_constant_N_per_m": 194, "ligand's_intrinsic_charge_e": -0.29}], "angles_degrees": {"C–Ga–C": [119]}, "centre's_charge_e": {"intrinsic": 0.59, "Bader": 0.81}, "centre's_intrinsic_spin_population": 0.76, "dipole_moment_D": 0.6, "highest_filled_level_eV": -4.92, "orbital_gap_eV": 3.0, "zero_point_energy_kJ_per_mol": 183.1, "entropy_at_298_K_J_per_mol_K": 323, "strongest_harmonic_infrared_bands_[cm⁻¹,km/mol]": [[501, 15], [542, 47], [774, 46], [3034, 21], [3117, 23]], "atoms_Å": "Ga 0.000 0.000 0.000; C -1.288 1.513 0.033; H -2.284 1.221 0.361; H -0.901 2.288 0.702; H -1.352 1.936 -0.973; C 1.880 0.365 -0.533; H 2.501 -0.528 -0.547; H 2.306 1.087 0.170; H 1.880 0.819 -1.527"}}, {"species": "Et", "name": "ethyl radical", "formula": "C2H5", "smiles": "[CH2]C", "spin": "doublet", "⟨S²⟩_in_ωB97M-V": 0.753}], "run_times": ["search over shapes, conformers and spins, with the learned potential OrbMol-v2, 3 runs (7 to 16 atoms): 14 to 38 s each on 4 vCPUs (AMD EPYC, Intel Xeon).", "PBE0-D3(BJ) relaxations and vibrations, in the DFT code (16 atoms): 135 s on 8 vCPUs (AMD EPYC).", "single points in four functionals, with PBE0's charges and bond orders, in the DFT code (16 atoms): 76 s on 8 vCPUs (AMD EPYC).", "PBE0-D3(BJ) relaxations and vibrations, in the DFT code, 2 runs (7 to 9 atoms): 20 to 87 s each on 4 vCPUs (AMD EPYC).", "single points in four functionals, with PBE0's charges and bond orders, in the DFT code, 2 runs (7 to 9 atoms): 19 to 61 s each on 4 vCPUs (AMD EPYC).", "CCSD(T) in a triple-zeta basis, and MP2 in a quadruple-zeta one, in the DFT code (16 atoms): 74 s on 16 vCPUs (AMD EPYC).", "CCSD(T) in a triple-zeta basis, and MP2 in a quadruple-zeta one, in the DFT code (9 atoms): 42 s on 8 vCPUs (AMD EPYC).", "CCSD(T) in a triple-zeta basis, and MP2 in a quadruple-zeta one, in the DFT code (7 atoms): 9 s on 4 vCPUs (AMD EPYC).", "PBE0-D3(BJ) single points of the two unrelaxed fragments, in the DFT code (9 atoms): 6 s on 4 vCPUs (AMD EPYC)."]}